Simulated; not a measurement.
{"series": "A free film of a compound in the phase α-PbO₂-type (Pbcn) with (110) faces, 4 layers of cations thick, at its crystal's own lattice, with 3 × (H2O taken up) on each face of the cell", "what_changes": "the compound", "about": "These values are gathered from the members' own records, and the series may have further members that aren't given here. A pair of members is compared in the methods that have both. The methods disagree on it if two put it in opposite orders, each by more than any stated margin, and it's otherwise too close to tell if one is within that margin. Signs are counted likewise. A percentage is null where the mean size is within the margin. Agreement between methods doesn't show that they're right.", "quantities": [{"quantity": "the mean surface energy of its two faces, against free H2O at 0 K, in J/m²", "methods_and_checks": ["Single points, in VASP unless another code is named, on r²SCAN+rVV10 structures that the learned potential PET-MAD searched, at 0 K with static nuclei. One-shot HSE06 is HSE06's energy and levels on r²SCAN+rVV10's orbitals, without self-consistency. r²SCAN+rVV10's adsorption energies of water, with no vibrations, against 10 heats measured on oxides' powders: 39% off on average (our mark is 25%), and 10 are too large in size; the changes between them are 59% off (mark 50%), and 26 of 33 go the right way. This missed our marks. r²SCAN+rVV10's adsorption energies of water and ammonia, with no vibrations, against 6 from thermal desorption off single faces of TiO2 and MgO: 24% off on average (our mark is 25%), and 5 are too large in size; the changes between them are 40% off (mark 50%), and 6 of 6 go the right way. This met our marks. r²SCAN+rVV10's surface energies with water, against 7 measured on powders: 62% off on average (our mark is 25%), and 0 are too large in size; the changes between them are 92% off (mark 50%), and 13 of 17 go the right way. This missed our marks. A search with twice the effort, from another seed, found a lower form, by over 0.02 J/m², in 3 of 34 films with an ending or moved ions that keep their phase. The largest gain was 0.09 J/m², or 8% of their mean surface energy. The records give the forms so found, but a film with no such start may have missed as much."], "members": [{"member": "TiO2", "note": "Some of its molecules are on no cation, and its levels depend on how those are turned, so they aren't compared.", "r²SCAN+rVV10": -0.336, "r²SCAN": -0.373, "PBEsol": -0.453, "LDA": -0.742, "one-shot HSE06": -0.294}, {"member": "GeO2", "note": "Some of its molecules are on no cation, and its levels depend on how those are turned, so they aren't compared.", "r²SCAN+rVV10": -0.623, "r²SCAN": -0.665, "PBEsol": -0.785, "LDA": -1.118, "one-shot HSE06": -0.545}], "agreement": {"margin": 0.02, "all methods": {"on_each_member's_sign": {"agree": 2, "disagree": 0}, "on_each_pair's_order": {"agree": 1, "disagree": 0}}, "r²SCAN against r²SCAN+rVV10": {"on_each_member's_sign": {"agree": 2, "disagree": 0}, "on_each_pair's_order": {"agree": 1, "disagree": 0}, "mean_difference": -0.0395, "mean_absolute_difference_as_percent_of_the_mean_size": 8.2, "mean_absolute_difference_in_changes_between_members_as_percent_of_their_mean_size": 1.7}, "PBEsol against r²SCAN+rVV10": {"on_each_member's_sign": {"agree": 2, "disagree": 0}, "on_each_pair's_order": {"agree": 1, "disagree": 0}, "mean_difference": -0.14, "mean_absolute_difference_as_percent_of_the_mean_size": 29.1, "mean_absolute_difference_in_changes_between_members_as_percent_of_their_mean_size": 15.7}, "LDA against r²SCAN+rVV10": {"on_each_member's_sign": {"agree": 2, "disagree": 0}, "on_each_pair's_order": {"agree": 1, "disagree": 0}, "mean_difference": -0.451, "mean_absolute_difference_as_percent_of_the_mean_size": 94.0, "mean_absolute_difference_in_changes_between_members_as_percent_of_their_mean_size": 31.0}, "one-shot HSE06 against r²SCAN+rVV10": {"on_each_member's_sign": {"agree": 2, "disagree": 0}, "on_each_pair's_order": {"agree": 1, "disagree": 0}, "mean_difference": 0.06, "mean_absolute_difference_as_percent_of_the_mean_size": 12.5, "mean_absolute_difference_in_changes_between_members_as_percent_of_their_mean_size": 12.5}}}, {"quantity": "the film's energy over the compound's usual crystal, against free H2O at 0 K, in meV per cation", "methods_and_checks": ["Single points, in VASP unless another code is named, on r²SCAN+rVV10 structures that the learned potential PET-MAD searched, at 0 K with static nuclei. One-shot HSE06 is HSE06's energy and levels on r²SCAN+rVV10's orbitals, without self-consistency. r²SCAN+rVV10's adsorption energies of water, with no vibrations, against 10 heats measured on oxides' powders: 39% off on average (our mark is 25%), and 10 are too large in size; the changes between them are 59% off (mark 50%), and 26 of 33 go the right way. This missed our marks. r²SCAN+rVV10's adsorption energies of water and ammonia, with no vibrations, against 6 from thermal desorption off single faces of TiO2 and MgO: 24% off on average (our mark is 25%), and 5 are too large in size; the changes between them are 40% off (mark 50%), and 6 of 6 go the right way. This met our marks. r²SCAN+rVV10's surface energies with water, against 7 measured on powders: 62% off on average (our mark is 25%), and 0 are too large in size; the changes between them are 92% off (mark 50%), and 13 of 17 go the right way. This missed our marks. A search with twice the effort, from another seed, found a lower form, by over 0.02 J/m², in 3 of 34 films with an ending or moved ions that keep their phase. The largest gain was 0.09 J/m², or 8% of their mean surface energy. The records give the forms so found, but a film with no such start may have missed as much."], "members": [{"member": "TiO2", "note": "Some of its molecules are on no cation, and its levels depend on how those are turned, so they aren't compared.", "r²SCAN+rVV10": -118.0, "r²SCAN": -120.8, "PBEsol": -146.0, "LDA": -229.9, "one-shot HSE06": -88.6}, {"member": "GeO2", "note": "Some of its molecules are on no cation, and its levels depend on how those are turned, so they aren't compared.", "r²SCAN+rVV10": -59.0, "r²SCAN": -60.7, "PBEsol": -102.2, "LDA": -193.7, "one-shot HSE06": -23.9}], "agreement": {"margin": 3.0, "all methods": {"on_each_member's_sign": {"agree": 2, "disagree": 0}, "on_each_pair's_order": {"agree": 1, "disagree": 0}}, "r²SCAN against r²SCAN+rVV10": {"on_each_member's_sign": {"agree": 2, "disagree": 0}, "on_each_pair's_order": {"agree": 1, "disagree": 0}, "mean_difference": -2.25, "mean_absolute_difference_as_percent_of_the_mean_size": 2.5, "mean_absolute_difference_in_changes_between_members_as_percent_of_their_mean_size": 1.9}, "PBEsol against r²SCAN+rVV10": {"on_each_member's_sign": {"agree": 2, "disagree": 0}, "on_each_pair's_order": {"agree": 1, "disagree": 0}, "mean_difference": -35.6, "mean_absolute_difference_as_percent_of_the_mean_size": 40.2, "mean_absolute_difference_in_changes_between_members_as_percent_of_their_mean_size": 25.8}, "LDA against r²SCAN+rVV10": {"on_each_member's_sign": {"agree": 2, "disagree": 0}, "on_each_pair's_order": {"agree": 1, "disagree": 0}, "mean_difference": -123.0, "mean_absolute_difference_as_percent_of_the_mean_size": 139.3, "mean_absolute_difference_in_changes_between_members_as_percent_of_their_mean_size": 38.6}, "one-shot HSE06 against r²SCAN+rVV10": {"on_each_member's_sign": {"agree": 2, "disagree": 0}, "on_each_pair's_order": {"agree": 1, "disagree": 0}, "mean_difference": 32.2, "mean_absolute_difference_as_percent_of_the_mean_size": 36.4, "mean_absolute_difference_in_changes_between_members_as_percent_of_their_mean_size": 9.7}}}, {"quantity": "the energy of the change from the bare film, against free H2O at 0 K, in eV for each (H2O taken up)", "methods_and_checks": ["Single points, in VASP unless another code is named, on r²SCAN+rVV10 structures that the learned potential PET-MAD searched, at 0 K with static nuclei. One-shot HSE06 is HSE06's energy and levels on r²SCAN+rVV10's orbitals, without self-consistency. r²SCAN+rVV10's adsorption energies of water, with no vibrations, against 10 heats measured on oxides' powders: 39% off on average (our mark is 25%), and 10 are too large in size; the changes between them are 59% off (mark 50%), and 26 of 33 go the right way. This missed our marks. r²SCAN+rVV10's adsorption energies of water and ammonia, with no vibrations, against 6 from thermal desorption off single faces of TiO2 and MgO: 24% off on average (our mark is 25%), and 5 are too large in size; the changes between them are 40% off (mark 50%), and 6 of 6 go the right way. This met our marks. r²SCAN+rVV10's surface energies with water, against 7 measured on powders: 62% off on average (our mark is 25%), and 0 are too large in size; the changes between them are 92% off (mark 50%), and 13 of 17 go the right way. This missed our marks. A search with twice the effort, from another seed, found a lower form, by over 0.02 J/m², in 3 of 34 films with an ending or moved ions that keep their phase. The largest gain was 0.09 J/m², or 8% of their mean surface energy. The records give the forms so found, but a film with no such start may have missed as much."], "members": [{"member": "TiO2", "note": "Some of its molecules are on no cation, and its levels depend on how those are turned, so they aren't compared.", "r²SCAN+rVV10": -1.252, "r²SCAN": -1.118, "PBEsol": -1.071, "LDA": -1.398, "one-shot HSE06": -0.938}, {"member": "GeO2", "note": "Some of its molecules are on no cation, and its levels depend on how those are turned, so they aren't compared.", "r²SCAN+rVV10": -1.582, "r²SCAN": -1.432, "PBEsol": -1.415, "LDA": -1.803, "one-shot HSE06": -1.25}], "agreement": {"margin": 0.03, "all methods": {"on_each_member's_sign": {"agree": 2, "disagree": 0}, "on_each_pair's_order": {"agree": 1, "disagree": 0}}, "r²SCAN against r²SCAN+rVV10": {"on_each_member's_sign": {"agree": 2, "disagree": 0}, "on_each_pair's_order": {"agree": 1, "disagree": 0}, "mean_difference": 0.142, "mean_absolute_difference_as_percent_of_the_mean_size": 10.0, "mean_absolute_difference_in_changes_between_members_as_percent_of_their_mean_size": 4.8}, "PBEsol against r²SCAN+rVV10": {"on_each_member's_sign": {"agree": 2, "disagree": 0}, "on_each_pair's_order": {"agree": 1, "disagree": 0}, "mean_difference": 0.174, "mean_absolute_difference_as_percent_of_the_mean_size": 12.3, "mean_absolute_difference_in_changes_between_members_as_percent_of_their_mean_size": 4.2}, "LDA against r²SCAN+rVV10": {"on_each_member's_sign": {"agree": 2, "disagree": 0}, "on_each_pair's_order": {"agree": 1, "disagree": 0}, "mean_difference": -0.183, "mean_absolute_difference_as_percent_of_the_mean_size": 12.9, "mean_absolute_difference_in_changes_between_members_as_percent_of_their_mean_size": 22.7}, "one-shot HSE06 against r²SCAN+rVV10": {"on_each_member's_sign": {"agree": 2, "disagree": 0}, "on_each_pair's_order": {"agree": 1, "disagree": 0}, "mean_difference": 0.323, "mean_absolute_difference_as_percent_of_the_mean_size": 22.8, "mean_absolute_difference_in_changes_between_members_as_percent_of_their_mean_size": 5.5}}}, {"quantity": "the mean surface stress, in N/m", "methods_and_checks": ["Single points, in VASP unless another code is named, on r²SCAN+rVV10 structures that the learned potential PET-MAD searched, at 0 K with static nuclei. One-shot HSE06 is HSE06's energy and levels on r²SCAN+rVV10's orbitals, without self-consistency. It hasn't been checked against measurements. A search with twice the effort, from another seed, found a lower form, by over 0.02 J/m², in 3 of 34 films with an ending or moved ions that keep their phase. The largest gain was 0.09 J/m², or 8% of their mean surface energy. The records give the forms so found, but a film with no such start may have missed as much."], "members": [{"member": "TiO2", "note": "Some of its molecules are on no cation, and its levels depend on how those are turned, so they aren't compared.", "r²SCAN+rVV10": -0.19}, {"member": "GeO2", "note": "Some of its molecules are on no cation, and its levels depend on how those are turned, so they aren't compared.", "r²SCAN+rVV10": -0.89}]}]}